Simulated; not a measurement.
{"formula": "AuSn", "space_group": "P6_3/mmc", "property": "relaxed structure and ground state", "method": {"name": "BLYP", "program": "dft", "in_general": "The crystal is relaxed with density functional theory in a plane-wave PAW code, using BLYP, a GGA functional, with spin. DFT starts from a learned potential's guess (PET-MAD or PET-OMat) where that lies near the starting structure, and from the starting structure too where the guess goes far. A few collinear magnetic orders are tried wherever a moment survives, and the relaxation keeps the starting symmetry unless such an order lowers it. All this is at 0 K, for perfectly ordered crystals, without zero-point energy, spin–orbit coupling, a Hubbard U or long-range dispersion forces."}, "structure": {"cell": {"a": 4.528, "c": 5.873}, "sites": [["Au", "2a", 0, 0, 0], ["Sn", "2c", "1/3", "2/3", 0.25]], "relaxed_in": "BLYP", "starting_structure": "a measured one from the Crystallography Open Database", "before_relaxation": {"space_group": "P6_3/mmc", "cell": {"a": 4.323, "c": 5.523}, "sites": [["Au", "2a", 0, 0, 0], ["Sn", "2c", "1/3", "2/3", 0.25]]}}, "values": {"volume_Å3_per_atom": 26.07, "density_g_per_cm3": 10.05, "formation_energy_eV_per_atom": -0.158, "band_gap_eV": 0.0, "magnetic_order": "none"}, "measured": ["Measured at an unlisted temperature: a = 4.323 Å and c = 5.523 Å (Zeitschrift für Physikalische Chemie, Abteilung B: Chemie der Elementarprozesse, Aufbau der Materie 14, 91, 1931; COD 1510301). Cells that old were often given in kX units, and so may be 0.2% too short. The relaxed volume is 16.7% larger."], "notes_on_the_results": {"notes": ["Relaxed AuSn: space group P6_3/mmc, 4 atoms in the primitive cell, 26.07 Å³ per atom, 10.05 g/cm³", "Neighbours: Au has 2 Au at 2.94 Å and 6 Sn at 3.00 Å. Sn has 6 Au at 3.00 Å. The shortest Sn–Sn distance is 3.93 Å.", "Formation energy: −0.158 eV per atom, from fcc Au (space group Fm-3m) and grey Sn (space group Fd-3m).", "Magnetism: no moments. No lower state came from starting with parallel spins.", "Band gap (BLYP): none, so it is a metal. The density of states at the Fermi level, averaged over about 0.1 eV, is 0.38 per eV per atom."]}, "run_times": {"this_calculation": ["BLYP single point, 4 runs (4 atoms): from 5 s (108 k-points, spin-polarised) to 6 s (384 k-points, spin-polarised, light settings) on 4 vCPUs (AMD EPYC), summing to 21 s.", "BLYP relaxation, 2 runs (4 atoms): 8 s (567 k-points, 6 steps) and 19 s (2,700 k-points, 5 steps) on 4 vCPUs (AMD EPYC).", "BLYP single point with band energies (4 atoms, 567 k-points, bands at 182 k-points): 9 s on 4 vCPUs (AMD EPYC).", "Together these used 3.8 vCPU-minutes."]}}